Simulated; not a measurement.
{"formula": "ZrW2O8", "space_group": "P2_13", "property": "relaxed structure and ground state", "method": {"name": "optB88-vdW", "program": "VASP 6.6.1", "in_general": "The crystal is relaxed with density functional theory in VASP, a plane-wave PAW code, using optB88-vdW, a nonlocal van der Waals functional, with spin. DFT starts from a learned potential's guess (PET-MAD or PET-OMat) where that lies near the starting structure, and from the starting structure too where the guess goes far. A few collinear magnetic orders are tried wherever a moment survives, and the relaxation keeps the starting symmetry unless such an order lowers it. All this is at 0 K, for perfectly ordered crystals, without zero-point energy, spin–orbit coupling or a Hubbard U. VASP gives the energies, forces and stresses, and our own optimiser moves the atoms and the cell, with the stress corrected for the finite cutoff."}, "values": {"volume_Å3_per_atom": 18.0, "density_g_per_cm3": 4.92, "formation_energy_eV_per_atom": -2.682, "band_gap_eV": 3.64, "least_direct_gap_eV": 3.71, "magnetic_order": "none"}, "structure": {"cell": {"a": 9.252}, "sites": [["Zr", "4a", 0.2511, 0.2511, 0.2511], ["W", "4a", 0.5917, 0.5917, 0.5917], ["W", "4a", 0.8507, 0.8507, 0.8507], ["O", "4a", 0.4836, 0.4836, 0.4836], ["O", "4a", 0.7415, 0.7415, 0.7415], ["O", "12b", 0.0377, 0.8075, 0.8171], ["O", "12b", 0.0436, 0.3015, 0.1878]], "relaxed_in": "optB88-vdW", "starting_structure": "a measured one from the Crystallography Open Database", "before_relaxation": {"space_group": "P2_13", "cell": {"a": 9.155}, "sites": [["Zr", "4a", 0.2515, 0.2515, 0.2515], ["W", "4a", 0.5913, 0.5913, 0.5913], ["W", "4a", 0.8509, 0.8509, 0.8509], ["O", "4a", 0.4833, 0.4833, 0.4833], ["O", "4a", 0.7414, 0.7414, 0.7414], ["O", "12b", 0.0381, 0.8058, 0.82], ["O", "12b", 0.0427, 0.3026, 0.1883]]}}, "measured": ["Measured at an unlisted temperature: a = 9.155 Å (Acta Crystallographica C 51, 2210, 1995; COD 1000396). The relaxed volume is 3.2% larger. In the measured cell, the relaxed fractional coordinates put every atom within 0.04 Å of its measured place."], "notes_on_the_results": {"notes": ["Relaxed ZrW₂O₈: space group P2_13, 44 atoms in the primitive cell, 18.00 Å³ per atom, 4.92 g/cm³", "Neighbours: Zr has 6 O (3 at 2.06 and 3 at 2.12 Å) [ZrO₆ octahedron]. W1 has 5 O (1 at 1.73, 3 at 1.83 and 1 at 2.40 Å). W2 has 4 O (1 at 1.75 and 3 at 1.80 Å) [WO₄ tetrahedron]. O1 has 1 W at 1.73 Å. O2 has 2 W at 1.75 and 2.40 Å (180° apart). O3 and O4 have 1 W at 1.80 to 1.83 Å and 1 Zr at 2.06 to 2.12 Å (W–O–Zr 154 to 173°). The shortest Zr–W distance is 3.79 Å.", "Formation energy: −2.682 eV per atom, from hcp Zr (space group P6_3/mmc), bcc W (space group Im-3m) and O₂ molecules.", "Magnetism: no moments survive from a start with parallel spins.", "Band gap (optB88-vdW): 3.64 eV, indirect, from R to a point near k = (0.43, 0, 0). The least direct gap is 3.71 eV, at a point near k = (0.43, 0, 0). Here k is in the reciprocal axes of the conventional cell."]}, "run_times": {"this_calculation": ["The learned potential PET-MAD, first guess at the structure, which DFT may not use (44 atoms): 13 s on 4 vCPUs (Intel Xeon).", "VASP, optB88-vdW single point, 2 runs (44 atoms): 6.5 min (32 k-points) and 30 min (2×2×2 k-mesh, spin-polarised, light settings) on 32 vCPUs.", "The learned potential PET-OMat, finite-difference Hessian to precondition DFT's relaxation (44 atoms): 10 s on 4 vCPUs (AMD EPYC).", "VASP, optB88-vdW relaxation (44 atoms, 2×2×2 k-mesh, 3 steps): 7.2 min on 32 vCPUs (AMD EPYC).", "VASP, optB88-vdW single point with band energies (44 atoms, 3×3×3 k-mesh, bands at 88 k-points): 32 min on 32 vCPUs (AMD EPYC).", "Together these used 41 vCPU-hours."]}}